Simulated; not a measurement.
{"formula": "Ba2VI6", "space_group": "P2_1/c", "property": "orbital make-up of the electronic states", "method": {"name": "r²SCAN+U+rVV10 (U = 1 eV on V), with Löwdin's projections of the states", "program": "our DFT code", "known_error": "In our tests on eleven compounds of Cr to Ni, VASP's U, which acts on other orbitals than our DFT code's, gave the d states 1 to 9 points more of the valence edge, in one made the lowest empty state another band's, and moved the d states' centre up by up to 0.4 eV and the anion's p down by up to 0.6 in the five where those were compared, while another choice of orbitals often changes a share by 10 to 60% of itself."}, "notes": ["Our DFT code projects the states on free atoms' orbitals, made orthogonal by Löwdin's method, and our own script averages over energy, so counts and shares are approximate.", "A shell's centre is the mean energy of the middle 80% of its filled states, over all its element's atoms, and its marks are the means around their 10% and 90% points. Its count includes its share of the bonds, so a formally empty shell has one too.", "Energies are from the valence-band top, and states are counted down to −17 eV. A shell may have gaps between its marks, so its centre is a mean and needn't be a level. Weight in a distant band can pull a mark far out, and the centre too.", "The U lowers the filled states of the shell that it acts on and raises the empty ones, so these figures depend on its size.", "The shares of the highest filled and the lowest empty state are means over any states that are degenerate with them. Those within 0.3 eV can differ, since a flatter band nearby can outweigh that state.", "The rest of the states lies in shells that aren't named, such as most elements' outer s, or in no orbital, as between the atoms. Most metals' empty p shells aren't projected on, so their neighbours' counts and shares take in part of that weight.", "The empty d shell of Ba is projected on for the shares, and not for the counts.", "The d shell of Ba is wide enough to take in part of the neighbours' states, so its weight in the filled states can be too high.", "These states are calculated without spin–orbit coupling, which would split Ba 5p and I 5p.", "The remaining notes are on the crystal's structure and ground state.", "In our tests on five chlorides and bromides, the gap in r²SCAN with a U was up to 1.5 eV too narrow.", "r²SCAN+U+rVV10 can choose the wrong magnetic order, or give one to a crystal that really has none."], "caution": "The crystal's structure or ground state is in some doubt; see the notes after the results.", "values": {"filled_shells": {"Ba 5p": {"electrons_per_atom": 6.0, "centre_eV": -12.97, "lower_mark_eV": -13.3, "upper_mark_eV": -12.0}, "V 3d": {"electrons_per_atom": 3.7, "centre_eV": -0.73, "lower_mark_eV": -2.7, "upper_mark_eV": -0.1}, "I 5p": {"electrons_per_atom": 5.6, "centre_eV": -2.05, "lower_mark_eV": -3.3, "upper_mark_eV": -1.0}}, "shares_within_0.3_eV_of_the_valence_band_top_percent": {"V 3d": 79, "I 5p": 19, "Ba 5d": 1, "the rest": 1}, "shares_within_0.3_eV_of_the_conduction_band_bottom_percent": {"V 3d": 74, "I 5p": 14, "Ba 5d": 6, "the rest": 6}, "shares_of_the_highest_filled_state_percent": {"V 3d": 75, "I 5p": 23, "Ba 5d": 1}, "shares_of_the_lowest_empty_state_percent": {"V 3d": 74, "I 5p": 10, "Ba 5d": 9, "the rest": 7}, "other_spins_edge_below_the_valence_band_top_eV": 0.58, "other_spins_edge_above_the_conduction_band_bottom_eV": 0.52, "top_and_bottom_have_opposite_spins": false}, "structure": {"cell": {"a": 7.48, "b": 8.692, "c": 13.142, "beta": 124.02}, "sites": [["Ba", "4e", 0.2893, 0.1069, 0.7448], ["V", "2a", 0, 0, 0], ["I", "4e", 0.1547, 0.0166, 0.2534], ["I", "4e", 0.2116, 0.7025, 0.0477], ["I", "4e", 0.3703, 0.1708, 0.0479]], "relaxed_in": "r²SCAN+U+rVV10 (U = 1 eV on V)", "starting_structure": "a calculated one from the Alexandria database"}, "ground_state": {"method": "r²SCAN+U+rVV10", "program": "our DFT code", "energy_above_hull_meV_per_atom": 7, "magnetic_order": "ferromagnetic", "kind_of_order_is_decided_in_this_method": false}, "notes_on_the_results": {"notes": ["The highest energy at which Ba 5p holds most of the states is −12.90 eV, and the next band begins 0.20 eV above that.", "The remaining notes are on the crystal's structure and ground state.", "The magnetic order is undecided, since the lowest states are too close to rank with confidence. The spins lie 7.5 Å or more apart and hardly couple, so they would be paramagnetic at all but the lowest temperatures.", "The gap depends on the order: in r²SCAN+U+rVV10 and on the same k-points, another state, with opposed spins and no net moment, has a gap that is 0.12 eV wider."]}, "run_times": {"this_property": ["Our DFT code, r²SCAN+U+rVV10 single point with density of states, 2 runs (18 atoms, 36 k-points, 280-point k-mesh for the density of states, spin-polarised): 5.1 to 6.0 min each on 16 vCPUs (Intel Xeon).", "Of these, the runs added for the analysis of the shells (methods run: r²SCAN+U+rVV10) used 96 vCPU-minutes.", "Of these, the runs added for the analysis of the band edges (methods run: r²SCAN+U+rVV10) used 82 vCPU-minutes.", "A calculation may also rest on runs that weren't added for it."]}}